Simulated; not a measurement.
{"series": "The residual resistivity of HfN (rock salt) with W on sites of Hf", "what_changes": "their number", "about": "These values are gathered from the members' own records, and the series may have further members that aren't given here. A pair of members is compared in the methods that have both. The methods disagree on it if two put it in opposite orders, each by more than any stated margin, and it's otherwise too close to tell if one is within that margin. Signs are counted likewise. A percentage is null where the mean size is within the margin. Agreement between methods doesn't show that they're right.", "quantities": [{"quantity": "the residual resistivity, in µΩ·cm", "methods_and_checks": ["The Kubo–Greenwood formula on plane-wave DFT in VASP, with our own extrapolation from an added scattering rate η to none, in three random supercells of about 200 sites, with their atoms at rest after relaxations by a learned potential and then PBEsol. The cells' scatter leaves a value unsure by several per cent or more, in all the methods alike, so close members' order is unsure. We didn't calculate whether a crystal would hold so much disorder. We compared about 680 of our results with about 3 defects for each 100 sites, in PBEsol, with the dilute limit by another method and program, which they needn't match exactly. In hosts with ample carriers, about 530 defects with no spin gave a median of 0.99 times that limit, with four fifths between 0.78 and 1.22 times, and all between 0.3 and 2.5. Another 70 weak scatterers, whose limit is under 5 µΩ·cm, gave 0.8 to 2.3 times, and 34 that were run with spin 0.2 to 1.9. In semimetals and other hosts with few carriers, 46 gave 0.1 to 3.3 times. That leaves out the cases that we call unresolved and ten whose guests lay in another place, and no larger amount was compared. The functionals share these errors, so their spread is no bound on them. This method narrowly passed its lab check on crystals. r²SCAN (or PBEsol, for three with moments) was off by a factor of 1.32 on average, where our limit for passing is 1.35, against the measured residual resistivities of 21 crystals with 2 to 26% of vacancies or solutes. It gave 0.6 to 1.3 times the measured value, but 3.5 times for one nitride whose perfect crystal is unstable. It put in the right order all ten pairs that differ only in amount, and whose measured values differ by over 20%. None had interstitials or exchanged atoms, and none was of NiAl, TiN, Ru, Mo, Rh or Ir."], "members": [{"member": "2.9 for each 100 of all its sites, which is 6% of its Hf sites", "r²SCAN": 23.0, "PBEsol": 21.2, "LDA": 21.0}, {"member": "12.0 for each 100 of all its sites, which is 24% of its Hf sites", "r²SCAN": 169.0, "PBEsol": 137.0, "LDA": 134.0}], "agreement": {"margin": 2.0, "all methods": {"on_each_member's_sign": {"agree": 2, "disagree": 0}, "on_each_pair's_order": {"agree": 1, "disagree": 0}}, "PBEsol against r²SCAN": {"on_each_member's_sign": {"agree": 2, "disagree": 0}, "on_each_pair's_order": {"agree": 1, "disagree": 0}, "mean_difference": -16.9, "mean_absolute_difference_as_percent_of_the_mean_size": 17.6, "mean_absolute_difference_in_changes_between_members_as_percent_of_their_mean_size": 20.7}, "LDA against r²SCAN": {"on_each_member's_sign": {"agree": 2, "disagree": 0}, "on_each_pair's_order": {"agree": 1, "disagree": 0}, "mean_difference": -18.5, "mean_absolute_difference_as_percent_of_the_mean_size": 19.3, "mean_absolute_difference_in_changes_between_members_as_percent_of_their_mean_size": 22.6}}}]}